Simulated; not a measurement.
{"material": "amorphous SiO₂/largely crystalline HfO₂ with an oxide layer of 50% Ga and 50% V", "family": "dipole layers between amorphous silica and largely crystalline hafnia", "design": {"dopant": "V", "codopant": "Ga", "share": 50}, "added_cations_1e14_per_cm2": {"Ga": 3.63, "V": 3.63}, "method": "Learned potentials made this structure. NEP89 quenched the two films, and PET-MAD relaxed them, and then, with every mass set to 25 u, melted the middle of the stack at 5000 K, held it at 3200 K for 4.5 ps, cooled it to 1400 K in 9 ps and then to 100 K, and relaxed it. r²SCAN at 500 eV (PAW, Γ point, dipole correction) then relaxed it for up to 12 steps, towards 0.12 eV/Å. Atoms tagged 0 stayed where the potentials put them, and those tagged 2 moved as one body. The undoped stacks' and crystalline oxides' values were calculated beforehand in the DFT code, with the same PAW files. A threshold shift is the vacuum step of a blank, which is the same stack with a layer of HfO₂, less this stack's.", "check_against_measurements": "This method missed its check: for six elements, differences between mean shifts were 0.32 V off, where 0.25 was allowed and predicting no change gives 0.44. That supports a large change's direction, and not its size. The other quantities are unchecked. No measured shift was compared for Ga. No measured shift was compared for V.", "limits": "There is no silicon channel, gate metal or fixed charge, and the layer was put at the interface by hand. The potentials have no explicit long-range electrostatics. PET-MAD's energies favour large dipoles more than r²SCAN's do, so it probably exaggerates differences between layers. The slab's free faces can set its gap. The melt's height is fixed by an assumed volume for each oxide, which the added thickness mostly repeats.", "note": "This is one small glass. Its step scatters from glass to glass by 0.6 to 1.2 V, depending on the layer, so only the mean of many is a prediction. A state's shares are as the DFT code divides it among the atoms, and another division would give other shares.", "zero_of_the_shifts": "The blank only adds HfO₂ to HfO₂, which should shift nothing, yet its vacuum step lies 0.26 ± 0.05 V from that of the stack with no layer, for an unknown cause. So the zero of these shifts is unsure by about that much, and those from the blank were mostly more negative than the measured ones. This layer's mean shift is negative from the blank and positive from the stack with no layer, so the calculation doesn't show which way it moves a threshold.", "threshold_shift_of_all_cells_V": {"mean": -0.063, "standard_error": 0.073, "cells": 124, "mean_from_the_stack_with_no_layer": 0.216}, "r2SCAN": {"vacuum_step_hafnia_less_silica_eV": -2.512, "slab_gap_eV": 2.147, "highest_filled_state_shares": {"O": 0.95, "Si": 0.0, "Hf": 0.0, "Ga": 0.03, "V": 0.02}, "lowest_empty_state_shares": {"O": 0.26, "Si": 0.0, "Hf": 0.02, "Ga": 0.01, "V": 0.71}, "threshold_shift_V": 1.457, "largest_force_left_eV_per_angstrom": 0.118, "dopants": {"Ga": {"effective_coordination_number": 3.92, "oxygen_bond_angstrom": 1.869, "share_of_its_oxygens_on_Si": 0.27, "share_of_its_oxygens_on_Hf": 0.4}, "V": {"effective_coordination_number": 3.62, "oxygen_bond_angstrom": 1.712, "share_of_its_oxygens_on_Si": 0.13, "share_of_its_oxygens_on_Hf": 0.4}}, "Si_O_Si_bridges": 45, "oxygens_on_one_Si": 6, "O_O_bonds": 0}, "structure_from_the_learned_potentials": {"cell_angstrom": [10.5, 10.5, 29.0], "elements": "O Si O O O Si Si Si Si O O Si O O Si O O Si O O O Si O O O O O Si Si Si O O O O O Si O Si O Si O O O Si Si O O O Si Si O O Si O Si O O O O O O Si O O Si O O O O O O Si Hf O O Hf O Hf O Hf O O Hf O Hf O O O O O Hf Hf Hf O O Hf O O O Hf O Hf O Hf O O O O Hf Hf Hf Hf O Hf O O O Hf O O O O O Hf O Hf O O O O Hf O O O O Hf O O O O O Hf O O O Ga Ga O O V O O V O V O O V O O O O O O Ga O Ga O", "tags": "000101101000011110101101111000110100010111000001100111101000011001010111222211211122221111112221221122221111221112222112212122111112211121222211111111111111111111111111", "positions_angstrom": [[9.705, 2.914, 5.145], [5.353, 4.503, 6.555], [2.316, 9.972, 5.669], [6.522, 3.62, 10.431], [0.91, 6.389, 7.485], [10.402, 6.802, 10.822], [5.169, 0.404, 12.691], [0.956, 6.766, 5.886], [3.043, 6.907, 12.849], [6.154, 0.969, 7.751], [7.594, 1.298, 5.583], [10.492, 2.656, 8.295], [0.578, 3.699, 7.199], [7.622, 8.72, 10.07], [6.031, 2.124, 10.685], [2.308, 5.848, 11.911], [2.334, 9.978, 9.972], [9.18, 1.547, 5.921], [7.15, 0.951, 10.356], [6.654, 5.392, 6.176], [1.538, 3.379, 11.372], [2.663, 9.723, 11.553], [1.204, 1.643, 8.673], [1.316, 10.02, 12.389], [10.179, 8.116, 11.772], [4.973, 0.139, 14.257], [10.346, 5.329, 11.517], [7.882, 5.614, 7.181], [3.874, 9.891, 6.206], [2.011, 6.292, 8.671], [1.201, 7.107, 9.858], [6.426, 6.266, 9.851], [5.508, 2.968, 6.038], [3.296, 10.222, 16.398], [10.183, 0.298, 5.572], [0.75, 9.684, 6.135], [4.953, 0.424, 5.503], [7.705, 7.231, 9.446], [9.308, 1.839, 7.52], [2.639, 4.515, 11.017], [10.317, 10.343, 10.246], [4.12, 4.078, 11.444], [0.666, 5.363, 5.063], [6.073, 1.426, 6.185], [3.725, 6.947, 6.368], [9.153, 5.271, 6.337], [5.13, 4.514, 8.176], [2.44, 4.914, 9.434], [10.435, 3.717, 11.253], [10.303, 4.247, 5.878], [4.221, 5.457, 5.911], [10.006, 3.333, 9.701], [1.032, 0.05, 9.149], [9.3, 0.046, 12.798], [6.339, 4.728, 9.28], [3.804, 10.355, 7.77], [9.616, 2.937, 12.394], [2.442, 7.147, 5.432], [4.506, 8.368, 6.131], [0.769, 9.697, 7.768], [0.193, 8.203, 5.669], [6.65, 9.896, 10.553], [5.33, 9.77, 9.63], [7.91, 7.113, 7.832], [4.909, 0.551, 8.72], [3.265, 8.263, 11.981], [7.689, 4.542, 8.403], [4.724, 1.81, 9.722], [3.37, 6.848, 7.964], [5.733, 1.879, 12.276], [9.088, 6.646, 9.931], [10.316, 9.761, 11.806], [0.998, 6.562, 23.499], [0.99, 2.56, 21.931], [0.998, 5.086, 22.115], [4.496, 1.308, 23.511], [7.83, 3.48, 18.176], [2.855, 10.081, 18.471], [2.748, 5.412, 23.931], [1.05, 2.302, 19.84], [7.917, 2.404, 14.911], [6.304, 6.392, 20.025], [6.245, 3.972, 22.405], [6.248, 0.16, 23.937], [0.994, 1.305, 23.511], [7.994, 10.339, 22.116], [8.231, 0.988, 17.912], [2.819, 3.684, 20.256], [2.768, 8.922, 20.22], [2.445, 7.692, 16.82], [9.759, 4.932, 18.49], [4.483, 2.3, 19.76], [7.996, 6.561, 23.501], [4.492, 7.809, 21.923], [0.996, 10.34, 22.109], [2.737, 5.028, 18.529], [2.745, 2.602, 23.885], [7.991, 2.562, 21.925], [0.93, 9.055, 18.387], [9.736, 10.13, 18.658], [6.248, 7.852, 23.879], [7.995, 1.31, 23.509], [4.497, 10.337, 22.122], [2.746, 3.97, 22.409], [9.778, 1.152, 20.003], [6.138, 10.084, 16.539], [2.642, 1.113, 19.887], [8.04, 6.019, 18.226], [6.246, 9.223, 22.407], [9.745, 9.226, 22.395], [6.233, 10.124, 18.592], [6.26, 4.961, 18.464], [0.017, 1.55, 15.217], [4.496, 6.556, 23.506], [2.74, 7.854, 23.876], [9.738, 2.606, 23.887], [7.992, 7.811, 21.916], [0.989, 7.538, 19.791], [0.926, 6.054, 18.244], [9.747, 5.417, 23.929], [4.495, 5.085, 22.116], [8.059, 8.965, 18.379], [9.746, 7.857, 23.866], [4.527, 7.486, 19.84], [4.492, 2.558, 21.926], [2.744, 9.223, 22.401], [4.35, 3.527, 18.076], [2.373, 2.659, 16.089], [9.726, 3.713, 20.148], [4.542, 6.064, 18.337], [8.012, 7.487, 19.811], [9.747, 0.162, 23.927], [6.246, 5.41, 23.93], [9.743, 8.942, 20.3], [4.546, 0.84, 18.396], [8.013, 2.289, 19.822], [2.741, 0.16, 23.93], [6.186, 3.686, 20.154], [7.995, 5.089, 22.114], [0.998, 7.811, 21.912], [6.243, 2.603, 23.88], [9.744, 3.974, 22.41], [6.392, 1.146, 19.974], [1.259, 3.534, 18.301], [9.753, 6.418, 20.035], [4.816, 4.413, 13.092], [9.426, 1.665, 13.645], [6.193, 9.773, 12.111], [2.712, 6.412, 20.029], [7.14, 4.182, 14.868], [4.294, 6.153, 13.55], [2.168, 7.276, 14.222], [0.849, 2.277, 16.557], [6.254, 8.912, 20.274], [3.17, 6.931, 15.634], [3.099, 5.25, 16.32], [6.066, 4.487, 16.346], [4.736, 9.716, 15.691], [4.642, 3.225, 14.467], [0.852, 1.023, 17.87], [4.557, 8.853, 18.365], [6.669, 4.666, 13.322], [8.396, 5.072, 15.239], [3.736, 0.323, 11.992], [4.195, 3.718, 16.111], [9.948, 3.449, 16.811], [8.411, 2.388, 16.693], [4.642, 7.987, 15.48]]}, "structure_after_r2SCAN": {"cell_angstrom": [10.5, 10.5, 29.0], "elements": "O Si O O O Si Si Si Si O O Si O O Si O O Si O O O Si O O O O O Si Si Si O O O O O Si O Si O Si O O O Si Si O O O Si Si O O Si O Si O O O O O O Si O O Si O O O O O O Si Hf O O Hf O Hf O Hf O O Hf O Hf O O O O O Hf Hf Hf O O Hf O O O Hf O Hf O Hf O O O O Hf Hf Hf Hf O Hf O O O Hf O O O O O Hf O Hf O O O O Hf O O O O Hf O O O O O Hf O O O Ga Ga O O V O O V O V O O V O O O O O O Ga O Ga O", "tags": "000101101000011110101101111000110100010111000001100111101000011001010111222211211122221111112221221122221111221112222112212122111112211121222211111111111111111111111111", "positions_angstrom": [[9.705, 2.914, 5.145], [5.353, 4.503, 6.555], [2.316, 9.972, 5.669], [6.569, 3.63, 10.403], [0.91, 6.389, 7.485], [10.419, 6.792, 10.814], [5.3, 0.44, 12.63], [0.956, 6.766, 5.886], [3.212, 6.925, 12.76], [6.154, 0.969, 7.751], [7.594, 1.298, 5.583], [10.492, 2.656, 8.295], [0.578, 3.699, 7.199], [7.674, 8.724, 10.017], [6.104, 2.125, 10.6], [2.383, 5.838, 11.942], [2.409, 10.043, 9.956], [9.18, 1.547, 5.921], [7.215, 0.953, 10.262], [6.654, 5.392, 6.176], [1.622, 3.377, 11.361], [2.766, 9.717, 11.514], [1.204, 1.643, 8.673], [1.42, 9.93, 12.374], [10.203, 8.087, 11.785], [5.316, 0.283, 14.217], [10.425, 5.323, 11.51], [7.882, 5.614, 7.181], [3.874, 9.891, 6.206], [2.011, 6.292, 8.671], [1.215, 7.117, 9.86], [6.43, 6.275, 9.854], [5.508, 2.968, 6.038], [3.755, 10.251, 16.266], [10.183, 0.298, 5.572], [0.75, 9.684, 6.135], [4.953, 0.424, 5.503], [7.725, 7.219, 9.44], [9.308, 1.839, 7.52], [2.703, 4.53, 11.002], [10.387, 10.307, 10.256], [4.214, 4.135, 11.358], [0.666, 5.363, 5.063], [6.073, 1.426, 6.185], [3.725, 6.947, 6.368], [9.153, 5.271, 6.337], [5.13, 4.514, 8.176], [2.438, 4.92, 9.432], [10.522, 3.722, 11.224], [10.303, 4.247, 5.878], [4.221, 5.457, 5.911], [10.041, 3.355, 9.694], [1.072, 0.051, 9.137], [9.43, 0.02, 12.81], [6.338, 4.743, 9.268], [3.804, 10.355, 7.77], [9.717, 2.927, 12.358], [2.442, 7.147, 5.432], [4.506, 8.368, 6.131], [0.769, 9.697, 7.768], [0.193, 8.203, 5.669], [6.715, 9.903, 10.487], [5.354, 9.776, 9.627], [7.91, 7.113, 7.832], [4.909, 0.551, 8.72], [3.395, 8.243, 11.838], [7.689, 4.542, 8.403], [4.748, 1.816, 9.714], [3.37, 6.848, 7.964], [5.828, 1.903, 12.185], [9.088, 6.609, 9.954], [10.41, 9.715, 11.803], [1.559, 6.603, 23.275], [1.55, 2.601, 21.707], [1.558, 5.126, 21.891], [5.056, 1.349, 23.287], [8.31, 3.528, 17.954], [3.418, 10.134, 18.294], [3.308, 5.452, 23.707], [1.579, 2.356, 19.607], [8.215, 2.482, 14.778], [6.871, 6.449, 19.802], [6.806, 4.012, 22.181], [6.808, 0.201, 23.714], [1.555, 1.346, 23.287], [8.554, 10.38, 21.893], [8.758, 1.067, 17.727], [3.353, 3.743, 20.03], [3.336, 8.965, 20.019], [3.07, 7.717, 16.764], [10.316, 5.005, 18.274], [5.029, 2.357, 19.539], [8.557, 6.602, 23.278], [5.053, 7.85, 21.7], [1.556, 10.381, 21.886], [3.266, 5.098, 18.321], [3.305, 2.643, 23.661], [8.552, 2.602, 21.701], [1.491, 9.151, 18.193], [10.284, 10.208, 18.44], [6.809, 7.892, 23.655], [8.556, 1.351, 23.285], [5.058, 10.377, 21.898], [3.306, 4.011, 22.185], [10.31, 1.194, 19.822], [6.663, 10.098, 16.34], [3.187, 1.182, 19.671], [8.597, 6.087, 17.998], [6.806, 9.264, 22.183], [10.306, 9.267, 22.171], [6.804, 10.184, 18.381], [6.823, 5.034, 18.241], [0.229, 1.581, 15.181], [5.057, 6.597, 23.282], [3.3, 7.895, 23.652], [10.299, 2.647, 23.663], [8.552, 7.852, 21.692], [1.536, 7.606, 19.567], [1.46, 6.136, 18.036], [10.308, 5.457, 23.705], [5.056, 5.126, 21.892], [8.62, 9.027, 18.161], [10.307, 7.898, 23.642], [5.083, 7.529, 19.622], [5.053, 2.598, 21.702], [3.305, 9.263, 22.177], [4.836, 3.556, 17.846], [2.735, 2.723, 15.796], [10.267, 3.762, 19.919], [5.086, 6.096, 18.148], [8.574, 7.551, 19.584], [10.308, 0.203, 23.703], [6.807, 5.451, 23.706], [10.298, 8.996, 20.077], [5.112, 0.897, 18.191], [8.551, 2.34, 19.6], [3.302, 0.2, 23.706], [6.718, 3.75, 19.937], [8.556, 5.13, 21.89], [1.559, 7.852, 21.689], [6.804, 2.643, 23.656], [10.305, 4.014, 22.186], [6.944, 1.198, 19.782], [1.756, 3.613, 18.068], [10.304, 6.477, 19.831], [5.076, 4.461, 12.924], [9.602, 1.647, 13.589], [6.298, 9.791, 12.054], [3.254, 6.476, 19.817], [7.528, 4.292, 14.607], [4.503, 6.187, 13.415], [2.474, 7.364, 14.194], [1.263, 2.378, 16.371], [6.821, 8.962, 20.059], [3.631, 6.985, 15.468], [3.577, 5.297, 16.144], [6.538, 4.606, 16.124], [5.208, 9.745, 15.568], [5.01, 3.264, 14.298], [1.334, 1.14, 17.703], [5.13, 8.908, 18.165], [6.928, 4.77, 13.1], [8.813, 5.17, 14.861], [3.815, 0.295, 12.069], [4.688, 3.786, 15.937], [10.404, 3.625, 16.584], [8.922, 2.458, 16.468], [5.096, 8.041, 15.22]]}, "run_times": ["melt and quench of 2 cells with the learned potential PET-MAD, 64 runs (168 atoms): 2,579 to 6,578 s each on 4 vCPUs (AMD EPYC, Intel Xeon).", "r²SCAN relaxation, 128 runs (168 atoms): 126 to 1,663 s each on 16 vCPUs (AMD EPYC, Intel Xeon).", "HSE06 single point, 4 runs (168 atoms): 616 to 1,709 s each on 16 vCPUs (AMD EPYC, Intel Xeon)."]}